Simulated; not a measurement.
{"formula": "Ca3Ni7B2", "space_group": "R-3m", "property": "relaxed structure and formation energy", "method": {"name": "r²SCAN", "program": "dft", "known_error": "On alloys and other crystals with few anions or none in our tests, it missed measured formation enthalpies by 0.05 eV per atom and volumes by 1.5% on average. Its competing phases and elements may have used one too. Put on one zero, their energies agreed within 0.13 meV per atom in nine of ten, but about one magnetic run in fifty ended in another state."}, "notes": ["A learned potential took the relaxation's first steps, and DFT finished it. No distortion of lower symmetry was looked for, except any that an order of spins or orbitals brings, so the crystal may be unstable against one.", "The hull is built from a list of measured and predicted phases of these elements, in the same method. Most of those were relaxed by a learned potential and then loosely by DFT, which in a few left the potential's cell as it was.", "In our tests the cohesive energies of 22 transition metals missed by 0.4 eV per atom on average, and a compound carries its elements' errors in proportion.", "The states at the Fermi level are averaged over about 0.1 eV.", "A label such as Ca1 counts that element's sites, in the structure's order.", "The formation energy is relative to fcc Ca, ferromagnetic fcc Ni and α-rhombohedral B.", "Our list of phases has no other structure of this formula, so none was compared."], "structure": {"cell": {"a": 5.101, "c": 21.094}, "sites": [["Ca", "3a", 0, 0, 0], ["Ca", "6c", 0, 0, 0.1451], ["Ni", "3b", 0, 0, 0.5], ["Ni", "18h", 0.1624, 0.8376, 0.3979], ["B", "6c", 0, 0, 0.3304]], "relaxed_in": "r²SCAN", "before_relaxation": {"source": "a measured one from the Crystallography Open Database", "space_group": "R-3m", "cell": {"a": 5.157, "c": 21.433}, "sites": [["Ca", "3a", 0, 0, 0], ["Ca", "6c", 0, 0, 0.1449], ["Ni", "3b", 0, 0, 0.5], ["Ni", "18h", 0.1629, 0.8371, 0.3981], ["B", "6c", 0, 0, 0.331]]}}, "values": {"formation_energy_eV_per_atom": -0.316, "energy_above_hull_meV_per_atom": 0, "cohesive_energy_eV_per_atom": 4.58, "band_gap_eV": 0.0, "states_at_fermi_level_per_eV_per_atom": 0.21, "unenhanced_sommerfeld_coefficient_mJ_per_K2_per_mol_of_atoms": 0.5, "density_g_per_cm3": 5.79, "volume_Å3_per_atom": 13.2, "magnetic_order": "none", "dimensions_of_bonding": 3, "is_polar": false, "nearest_neighbours_Å": {"Ni–B": 1.99, "Ni–Ni": 2.48, "Ca–Ni": 2.89}, "neighbours": {"Ca1": "12 Ni at 2.89 Å, 6 B at 2.95 Å and 2 Ca at 3.06 Å", "Ca2": "12 Ni (3 at 2.98, 3 at 3.01 and 6 at 3.06 Å) and 4 Ca (1 at 3.06 and 3 at 3.08 Å)", "Ni1": "6 Ni at 2.59 Å and 6 Ca at 2.98 Å [icosahedron]", "Ni2": "2 B at 1.99 and 2.02 Å (94° apart), 6 Ni at 2.48 to 2.73 Å and 5 Ca (2 at 2.89, 1 at 3.01 and 2 at 3.06 Å)", "B": "6 Ni (3 at 1.99 and 3 at 2.02 Å) and 3 Ca at 2.95 Å"}, "lowest_mixture_of_other_formulas": [{"formula": "Ca5Ni15B4", "space_group": "P6_3/mmc", "share_of_atoms": 0.909, "formation_energy_eV_per_atom": -0.298, "structure_is_from": "the Materials Project"}, {"formula": "Ca", "share_of_atoms": 0.053}, {"formula": "CaNi2B2", "space_group": "C2/c", "share_of_atoms": 0.038, "formation_energy_eV_per_atom": -0.413, "structure_is_from": "our own calculations"}], "energy_above_that_mixture_meV_per_atom": -30}, "measured": ["Measured at an unlisted temperature: a = 5.157 Å and c = 21.433 Å (Jung and Weltzer, Zeitschrift für Kristallographie 196, 169, 1991; COD 8103447). The relaxed volume is 3.7% smaller. In the measured cell, the relaxed fractional coordinates put every atom within 0.02 Å of its measured place.", "Measured: volume 13.71 Å³/atom (diffraction)."], "notes_on_the_results": {"notes": ["The relaxed crystal is itself among the listed phases, one from the Materials Project, and the Materials Project or the COD lists a sample in its space group.", "No lower state came from starting with parallel or opposed spins.", "It has no gap, as the valence and conduction bands overlap, by at least 0.46 eV."]}, "run_times": {"relaxation_and_ground_state": ["r²SCAN single point, 7 runs (12 atoms): from 8 s (256 k-points, light settings) to 23 s (196 k-points, spin-polarised, light settings) on 4 vCPUs (AMD EPYC), summing to 1.7 min.", "r²SCAN single point, 3 runs (24 atoms, spin-polarised, light settings): from 9 s (98 k-points) to 24 s (128 k-points) on 16 vCPUs (AMD EPYC), summing to 51 s.", "r²SCAN relaxation (12 atoms, 256 k-points, 5 steps): 8 s on 16 vCPUs (AMD EPYC).", "r²SCAN single point with band energies, 2 runs (12 atoms, 320 k-points): 8 s (bands at 154 k-points) and 41 s (bands at 524 k-points) on 16 vCPUs.", "r²SCAN single point with band energies (12 atoms, 320 k-points, bands at 15 k-points): 18 s on 4 vCPUs (AMD EPYC).", "Together these used 37 vCPU-minutes."]}}